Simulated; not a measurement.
{"formula": "Rb2Zn3RuF12", "space_group": "R-3m", "property": "magnetic ground state among collinear orders", "method": {"name": "r²SCAN", "program": "dft", "known_error": "On insulators without a U in our tests, it told rightly whether a magnet has a net moment or is an antiferromagnet in 124 of 135, missed measured ordered moments by 0.4 μB on average, and gave an order to 9 of 22 that really have none. Its competing phases and elements may have used any of our builds. Put on one zero, their energies agreed within 0.13 meV per atom in nine of ten, but about one magnetic run in fifty ended in another state."}, "notes": ["The moments are spins alone, and a site's is that within a sphere whose radius is about 0.4 of its atom's shortest bond. That holds only a third to three quarters of a 4d or 5d ion's spin.", "A label such as F1 counts that element's sites, in the structure's order."], "caution": "Some of these results are doubtful; see the notes after them.", "structure": {"cell": {"a": 7.264, "c": 18.685}, "sites": [["Rb", "6c", 0, 0, 0.3988], ["Zn", "9d", 0.5, 0, 0.5], ["Ru", "3a", 0, 0, 0], ["F", "18h", 0.1297, 0.8703, 0.9453], ["F", "18h", 0.133, 0.867, 0.189]], "relaxed_in": "r²SCAN", "starting_structure": "a calculated one from the Alexandria database"}, "values": {"magnetic_order": "ferromagnetic", "kind_of_order_is_decided_in_this_method": false, "net_moment_μB_per_formula_unit": 2.0, "magnetisation_T": 0.082, "site_moments_μB": {"Ru": 1.2, "F1": 0.06}, "list_of_orders": [{"order": "spins opposed in none of the Ru–Ru pairs at 7.26 Å and all at 7.51 Å", "energy_meV_per_magnetic_atom": -0.2}, {"order": "spins opposed in 2/3 of the Ru–Ru pairs at 7.26 Å and 2/3 at 7.51 Å", "energy_meV_per_magnetic_atom": -0.1}, {"order": "spins opposed in 2/3 of the Ru–Ru pairs at 7.26 Å and 1/3 at 7.51 Å", "energy_meV_per_magnetic_atom": -0.1}, {"order": "parallel spins", "energy_meV_per_magnetic_atom": 0}]}, "ground_state": {"method": "r²SCAN", "program": "dft", "energy_above_hull_meV_per_atom": 52}, "notes_on_the_results": {"notes": ["By their coarse meshes of k-points, the list's energies can be several meV off.", "The magnetic order is undecided, since the lowest states are too close to rank with confidence. One of them has opposed spins and no net moment, and the values are for another. The spins lie 7.3 Å or more apart and hardly couple, so they would be paramagnetic at all but the lowest temperatures.", "No state is clearly lower than this one, of those found from five collinear starts. The list's distances and energies, per Ru, are from rougher runs with fewer k-points, on the structure relaxed from parallel spins. With the full k-points, and relaxed only where that promised a gain, the best other state lies 0.2 meV per Ru lower. That is so slight that parallel spins are shown by convention. The list leaves out the state without moments, which lies at +1111.", "Without a U, the gap in r²SCAN of a compound with moments on an open d shell can be several times too narrow.", "The ground state leaves out spin–orbit coupling, which is strong on Ru, and can change or remove the moments, and with them the order and any gap."]}}